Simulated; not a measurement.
{"formula": "YAl3Cl12", "space_group": "P3_112", "property": "surface energy and band edges", "of": {"face": "(1 0 -1 1)", "terminations": ["Cl, with half a plane of Cl at 0.81 Å, half a plane of Cl at 1.56 Å, Al at 2.07 Å, AlCl2 (out of AlCl3) at 2.52 Å and Cl at 2.69 Å beneath it as cut", "Cl (out of AlCl3), with Cl at 0.53 Å, half a plane of Cl at 0.96 Å, Cl at 1.28 Å, AlCl at 1.49 Å, half a plane of Cl at 1.61 Å, Al at 1.95 Å, Cl at 2.35 Å and 2 Cl at 2.83 Å beneath it as cut"]}, "method": {"name": "r²SCAN+rVV10 on a slab", "program": "dft"}, "notes": ["The cut isn't flat, but goes round some atoms.", "The cut breaks 1.1 Y–Cl (2.82 to 2.87 Å) bonds per nm², for the two new faces together.", "The slab's two sides differ, so its energy and stress are their means, and any pair of numbers is in the order of the terminations.", "The slab is bare and stoichiometric. A learned potential (PET-OMat) chose its cut.", "The remaining notes are on the crystal's structure and ground state.", "The gap of a halide in r²SCAN+rVV10 is typically 25 to 35% too narrow, by our tests."], "caution": "Some of these results are doubtful; see the notes after them.", "structure": {"cell": {"a": 10.339, "c": 15.325}, "sites": [["Y", "3a", 0.1692, 0.8308, "1/3"], ["Al", "3b", 0.9284, 0.0716, "5/6"], ["Al", "6c", 0.0301, 0.4428, 0.2654], ["Cl", "6c", 0.0094, 0.1754, 0.5144], ["Cl", "6c", 0.0206, 0.4781, 0.6088], ["Cl", "6c", 0.1581, 0.3391, 0.2845], ["Cl", "6c", 0.1613, 0.5035, 0.8042], ["Cl", "6c", 0.2799, 0.13, 0.3851], ["Cl", "6c", 0.5007, 0.1812, 0.8755]], "relaxed_in": "r²SCAN+rVV10", "starting_structure": "a calculated one from the Materials Project", "slab": {"atoms": 144, "thickness_A": 23.2, "surface_cell": {"a": 10.34, "b": 18.49, "gamma": 73.8}}}, "values": {"mean_surface_energy_J_per_m2": null, "ionisation_energy_eV": null, "electron_affinity_eV": null}, "ground_state": {"method": "r²SCAN+rVV10", "program": "dft", "energy_above_hull_meV_per_atom": 39, "magnetic_order": "none"}, "notes_on_the_results": {"notes": ["As cut, the slab has an electric field inside, from a polar cut or from charge that passes between its sides, and it wasn't relaxed. Another termination of this face needn't have one. Such a field tilts a slab's levels, and makes its energy depend on its thickness. So its figures are unreliable, and none is given as a value."], "on_the_method": {"known_error": "None applies, since it gives no value."}}, "run_times": {"this_property": ["The learned potential PET-OMat, first guess at the structure, which DFT may not use (48 atoms): 16 s on 4 vCPUs (Intel Xeon).", "The learned potential PET-OMat, screening and relaxations of candidate slabs, 6 runs: from 8 s (at most 128 atoms) to 13 min (at most 200 atoms, 8 faces) on 16 vCPUs, summing to 28 min.", "r²SCAN+rVV10 single point, 13 runs: from 26 s (96 atoms, 2 k-points, cell with vacuum) to 8.4 min (144 atoms, 18 k-points, cell with vacuum) on 16 vCPUs (AMD EPYC), summing to 27 min.", "r²SCAN+rVV10 single point, 3 runs (48 atoms): from 34 s (24 k-points) to 78 s (16 k-points) on 4 vCPUs, summing to 3.0 min.", "r²SCAN+rVV10 single point, 3 runs: from 13 s (48 atoms, 10 k-points) to 2.8 min (96 atoms, 4 k-points, cell with vacuum) on 16 vCPUs, summing to 3.5 min.", "r²SCAN+rVV10 relaxation in a fixed cell, 2 runs (96 atoms, cell with vacuum): 7 s (4 k-points, 6 steps) and 11 s (2 k-points, 18 steps) on one H100 GPU.", "r²SCAN+rVV10 relaxation in a fixed cell, 4 runs (cell with vacuum): from 2.2 min (96 atoms, 2 k-points, 11 steps) to 8.0 min (144 atoms, 2 k-points, 22 steps) on 16 vCPUs (AMD EPYC), summing to 20 min.", "r²SCAN+rVV10 single point with band energies, 3 runs: from 8 s (48 atoms, 2×2×2 k-mesh, bands at 1 k-point) to 9.0 min (144 atoms, 4 k-points, bands at 14 k-points, cell with vacuum) on 16 vCPUs, summing to 13 min.", "HSE06 single point (48 atoms, 3 k-points): 32 s on 32 vCPUs (AMD EPYC).", "HSE06 single point, 2 runs (96 atoms, 2 k-points, cell with vacuum): 3.2 to 4.2 min each on 16 vCPUs (AMD EPYC).", "Together these used 27 vCPU-hours and 18 s of an H100.", "These runs were for 6 cuts of its faces together."]}}